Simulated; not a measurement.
{"formula": "Ti4NbC3N2", "space_group": "R-3m", "property": "Bader charges", "method": {"name": "r²SCAN, with Bader's analysis of the density", "program": "our DFT code", "known_error": "In our tests on over 100 crystals, our DFT code's and VASP's mean charges of an element differed by 0.01 e in the median, and by about 0.3 e at most, in perchlorates, where our DFT code's match a calculation with all the electrons."}, "notes": ["Sites are numbered by element in the order of the structure's list, and are given only where an element's atoms differ by 0.05 e or more.", "A Bader charge is not an oxidation state: in a salt it's usually smaller, and in an alloy it also counts how the atoms share the space.", "Our own script averages the atoms' charges, and gives any maximum of the density on a bond between two like atoms of a non-metal or metalloid to those atoms.", "Electrons between the atoms, as in an electride, count as an atom's unless the density has a maximum there."], "values": {"mean_charges_e": {"Ti": 1.84, "Nb": 1.81, "C": -1.88, "N": -1.76}, "charges_of_unlike_sites_e": {"C1": -1.92, "C2": -1.86}, "mean_basin_volumes_Å3": {"Ti": 7.8, "Nb": 10.6, "C": 11.9, "N": 11.8}}, "structure": {"cell": {"a": 3.056, "c": 37.485}, "sites": [["Ti", "6c", 0, 0, 0.199], ["Ti", "6c", 0, 0, 0.4008], ["Nb", "3a", 0, 0, 0], ["C", "3b", 0, 0, 0.5], ["C", "6c", 0, 0, 0.2976], ["N", "6c", 0, 0, 0.1008]], "relaxed_in": "r²SCAN", "starting_structure": "a calculated one, made by putting other elements into a structure from the Materials Project or the Crystallography Open Database and relaxing it with the learned potential PET-OMat"}, "ground_state": {"method": "r²SCAN", "program": "our DFT code", "energy_above_hull_meV_per_atom": 10, "magnetic_order": "none"}, "run_times": {"this_property": ["Our DFT code, r²SCAN single point with Bader charges (10 atoms, 1,024 k-points): 20 s on 4 vCPUs (AMD EPYC)."]}}